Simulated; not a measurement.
{"formula": "NiRh2Pt5", "space_group": "Fmmm", "property": "band gap", "method": {"name": "HSE06, without phonons or spin–orbit coupling", "program": "dft", "known_error": "In our tests HSE06 closed several narrow gaps, of up to 0.3 eV, and an optical one of 0.75 eV. A zero can also be false where the real crystal has a lower symmetry."}, "notes": ["The remaining notes are on the crystal's structure and ground state.", "The magnetic orders were compared without spin–orbit coupling, which is strong on Rh, and can change which is lowest.", "r²SCAN can give a metal moments that are too large, or that the real one lacks, and can choose the wrong order."], "values": {"band_gap_eV": 0.0}, "structure": {"cell": {"a": 5.457, "b": 7.785, "c": 10.944}, "sites": [["Ni", "4a", 0, 0, 0], ["Rh", "8i", 0, 0, 0.2494], ["Pt", "4b", 0, 0, 0.5], ["Pt", "16j", 0.25, 0.25, 0.1248]], "relaxed_in": "r²SCAN", "starting_structure": "a calculated one from the Alexandria database"}, "ground_state": {"method": "r²SCAN", "program": "dft", "energy_above_hull_meV_per_atom": 16, "band_gap_eV": 0.0, "band_gap_with_spin_orbit_eV": 0.0, "magnetic_order": "ferromagnetic"}, "notes_on_the_results": {"notes": ["Neither spin has a gap at the Fermi level in HSE06."]}, "run_times": {"this_property": ["HSE06 single point with band energies (8 atoms, 189 k-points, bands at 16 k-points, spin-polarised): 82 s on 16 vCPUs (AMD EPYC).", "HSE06 single point (8 atoms, 189 k-points, spin-polarised): 52 s on 16 vCPUs (AMD EPYC).", "Together these used 36 vCPU-minutes."]}}